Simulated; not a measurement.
{"formula": "SrAm2Se4", "space_group": "I-42d", "property": "plasma frequency and Fermi velocity", "method": {"name": "r²SCAN+rVV10", "program": "The DFT code and BoltzTraP2 26.3.1", "known_error": "In our tests on 28 metals, its plasma frequencies missed the measured ones by 13% in the median and were mostly too high, most of all in the magnets Fe and FeSn, at 1.7 and 2.6 times the measured."}, "notes": ["BoltzTraP2 interpolated the bands from 163 irreducible k-points. The sums over the Fermi surface are at 300 K, without spin–orbit coupling. The plasma frequency is Drude's, unscreened. All electrons are taken to have one mean free path λ, which isn't calculated. Correlations that make electrons heavier are left out.", "In reality an actinide's 5f bands are much changed by spin–orbit coupling and by correlation, which are left out, so these figures are only a rough guide wherever those bands reach the Fermi level.", "These are the figures of the magnetic order that is given, and can change much with that order.", "The remaining notes are on the crystal's structure and ground state.", "Nearly all the compounds of Am from which the hull is built are copies of like elements' compounds, so a missing competing phase is likelier than usual.", "A partly filled 5f shell has several states in r²SCAN, and a calculation can end in one that is up to 0.1 eV per atom above the lowest, with another gap and another ranking of the magnetic orders. In our tests against measurement, r²SCAN bound trivalent americium too weakly, by about 0.8 eV for each Am atom, and tetravalent by 0.4. So it can make americium divalent where it really isn't.", "The ground state's moments on americium are the spins alone, without the orbital moments that spin–orbit coupling brings. In trivalent americium, the usual kind, the orbital moment cancels the spin, so americium may really have no moment.", "r²SCAN puts the filled 5f levels of americium too high and the empty ones too low, which can close a gap, and then makes its magnetic order unreliable.", "r²SCAN+rVV10 can give a metal moments that are too large, or that the real one lacks, and can choose the wrong order."], "caution": "The crystal's structure or ground state is in some doubt; see the notes after the results.", "structure": {"cell": {"a": 8.94, "c": 8.915}, "sites": [["Sr", "4a", 0, 0, 0], ["Am", "8d", 0.3747, 0.25, 0.125], ["Se", "16e", 0.0764, 0.1719, 0.3092]], "relaxed_in": "r²SCAN+rVV10", "starting_structure": "a guess, made by putting other elements into another crystal's structure, with its cell estimated from like compounds, by learned potentials and a fit to DFT's volumes"}, "values": {"plasma_frequency_eV": 0.87, "rms_fermi_velocity_1e5_m_per_s": 1.09, "resistivity_times_mean_free_path_1e-16_ohm_m2": 80.6, "lowest_plasma_frequency_eV": 0.74, "highest_plasma_frequency_eV": 0.93, "resistivity_times_mean_free_path_along_best_axis_1e-16_ohm_m2": 72.7, "resistivity_times_mean_free_path_along_worst_axis_1e-16_ohm_m2": 103, "spin_polarisation_of_current_percent": 100}, "ground_state": {"method": "r²SCAN+rVV10", "program": "dft", "energy_above_hull_meV_per_atom": 41, "magnetic_order": "ferromagnetic"}, "notes_on_the_results": {"notes": ["The plasma frequency is 0.93 eV in the ab plane and 0.74 along c, with a root mean square of 0.87.", "The resistivity times λ is 72.7 × 10⁻¹⁶ Ω m² in the ab plane and 103 along c, with a harmonic mean of 80.6.", "The mean plasma frequency is 0.87 eV for the majority spin and 0.00 eV for the minority spin, which add in squares. In these sums the two spins have 0.61 and 0.00 states per eV and atom. With one relaxation time, the current's spin polarisation is 100%, in favour of the majority spin.", "The remaining notes are on the crystal's structure and ground state.", "Spin–orbit coupling takes the ground state's density of states at the Fermi level from 0.71 to 1.00 per eV per atom. So large a change may come from a sharp peak, and is then unreliable."]}, "run_times": {"this_property": ["r²SCAN+rVV10 single point with band energies, 5 runs (14 atoms, 256 k-points, spin-polarised): from 2.9 min (bands at 66 k-points) to 9.4 min (bands at 320 k-points) on 16 vCPUs (Intel Xeon), summing to 31 min.", "BoltzTraP2, band interpolation and Boltzmann transport, 3 runs (14 atoms, 14 bands): from 4 s (30 irreducible k-points) to 6 s (163 irreducible k-points) on 4 vCPUs (AMD EPYC), summing to 14 s.", "Together these used 8.3 vCPU-hours."]}}